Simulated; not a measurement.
{"formula": "CsLiTeBr6", "space_group": "P312", "property": "relaxed structure and formation energy", "method": {"name": "r²SCAN+rVV10", "program": "dft"}, "notes": ["A learned potential took the relaxation's first steps, and DFT finished it. No distortion of lower symmetry was looked for, except any that an order of spins or orbitals brings, so the crystal may be unstable against one.", "The values with spin–orbit coupling rest on a further run, with no atom moved. All the others leave it out.", "The hull is built from a list of measured and predicted phases of these elements, in the same method. Most of those were relaxed by a learned potential and then loosely by DFT, which in a few left the potential's cell as it was.", "Our list of phases has no other structure of this formula, so none was compared.", "The gap of a halide in r²SCAN+rVV10 is typically 25 to 35% too narrow, by our tests.", "With spin–orbit coupling a gap in r²SCAN+rVV10 is usually too narrow, so it needn't be nearer the real one than the gap without."], "values": {"formation_energy_eV_per_atom": -1.056, "energy_above_hull_meV_per_atom": 72, "cohesive_energy_eV_per_atom": 2.59, "band_gap_eV": 2.85, "gap_is_direct": false, "least_direct_gap_eV": 2.9, "density_g_per_cm3": 3.64, "volume_Å3_per_atom": 37.89, "magnetic_order": "none", "formation_energy_with_spin_orbit_eV_per_atom": -1.049, "band_gap_with_spin_orbit_eV": 2.49, "least_direct_gap_with_spin_orbit_eV": 2.52, "dimensions_of_bonding": 3, "is_polar": false, "nearest_neighbours_Å": {"Li–Br": 2.71, "Te–Br": 2.72, "Cs–Br": 3.56}, "neighbours": {"Cs": "6 Br at 3.56 Å [CsBr₆ octahedron, angles 76 to 105°]", "Li": "6 Br at 2.71 Å [LiBr₆ octahedron, angles 85 to 95°]", "Te": "6 Br at 2.72 Å [TeBr₆ octahedron, angles 85 to 95°]", "Br": "1 Li at 2.71 Å, 1 Te at 2.72 Å and 1 Cs at 3.56 Å"}, "lowest_mixture_of_other_formulas": [{"formula": "Cs2TeBr6", "space_group": "Fm-3m", "share_of_atoms": 0.5, "formation_energy_eV_per_atom": -1.253, "structure_is_from": "the Materials Project"}, {"formula": "Li2TeBr6", "space_group": "P-31m", "share_of_atoms": 0.5, "formation_energy_eV_per_atom": -1.004, "structure_is_from": "our own calculations"}], "energy_above_that_mixture_meV_per_atom": 72}, "structure": {"cell": {"a": 6.945, "c": 8.165}, "sites": [["Cs", "1a", 0, 0, 0], ["Li", "1d", "1/3", "2/3", 0.5], ["Te", "1f", "2/3", "1/3", 0.5], ["Br", "6l", 0.3626, -0.0011, 0.6916]], "relaxed_in": "r²SCAN+rVV10", "before_relaxation": {"source": "a calculated one from the Alexandria database", "space_group": "P312", "cell": {"a": 7.177, "c": 8.201}, "sites": [["Cs", "1a", 0, 0, 0], ["Li", "1d", "1/3", "2/3", 0.5], ["Te", "1f", "2/3", "1/3", 0.5], ["Br", "6l", 0.3745, 0.0031, 0.6927]]}}, "notes_on_the_results": {"notes": ["Through its 6 Br, Li shares edges with 3 Te. Through its 6 Br, Te shares edges with 3 Li. That count leaves out Cs.", "The formation energy is relative to bcc Cs, bcc Li, trigonal Te and solid Br₂.", "No moments survive from a start with parallel spins.", "The band gap is indirect, from a point near k = (0.28, −0.11, 0.47) to a point near k = (0.33, 0.33, 0.3). The least direct gap lies at a point near k = (0.33, 0.33, 0.33). Here k is in the reciprocal axes of the conventional cell."], "on_the_method": {"known_error": "On compounds with a large volume per atom in our tests, it missed measured formation enthalpies by 0.06 eV per atom and volumes by 1.7% on average. Its competing phases and elements may have used any of our builds. Put on one zero, their energies agreed within 0.13 meV per atom in nine of ten, but about one magnetic run in fifty ended in another state."}}, "run_times": {"relaxation_and_ground_state": ["The learned potential PET-MAD, first guess at the structure, which DFT may not use (9 atoms): 16 s on 4 vCPUs (AMD EPYC).", "r²SCAN+rVV10 single point, 2 runs (9 atoms): 10 s (3×3×3 k-mesh) and 24 s (48 k-points, spin-polarised) on 4 vCPUs (Intel Xeon).", "r²SCAN+rVV10 relaxation (9 atoms, 48 k-points, 8 steps): 31 s on 4 vCPUs (Intel Xeon).", "r²SCAN+rVV10 relaxation (9 atoms, 150 k-points, 2 steps): 10 s on 16 vCPUs (Intel Xeon).", "r²SCAN+rVV10 single point with band energies, 3 runs (9 atoms, 48 k-points): from 8 s (bands at 6 k-points) to 24 s (bands at 40 k-points) on 4 vCPUs, summing to 46 s.", "r²SCAN+rVV10+SOC single point with band energies, 2 runs (9 atoms, 3×3×3 k-mesh): 12 s (with a search for the band edges over many further k-points) and 14 s (bands at 12 k-points) on 16 vCPUs.", "Together these used 18 vCPU-minutes."]}}